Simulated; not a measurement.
{"formula": "NiCoSe2", "space_group": "P-4m2", "property": "one free layer's structure and bands, and the energy to peel it off the crystal", "method": {"name": "r²SCAN+rVV10", "program": "dft", "known_error": "Layers with moments or a Hubbard U are all but untested against measurement, and in our tests of r²SCAN+rVV10 on others its exfoliation energies lay within the wide scatter of measurements for three crystals and 35% under the one measurement for a fourth, and of gapless layers only graphene has been compared, whose work function it put 0.3 eV too low."}, "notes": ["The layer's values leave out spin–orbit coupling.", "The free layer keeps the order of spins that it has within the crystal, and no other was tried.", "r²SCAN can give a metal moments that the real one lacks, so the layer's may be false, and so may the bands that it has with them.", "The shortest contact between the crystal's layers is Se–Se.", "The layer was relaxed with about 14 Å of vacuum between its images, keeping its symmetry, and wasn't tested for distortions or unstable vibrations. Its cell is converged to about 0.3% by its stress, with any steps made between relaxations in fixed cells.", "The space group and the ground state are the bulk crystal's, as are the sizes of the errors in the later notes, though their warnings about the method hold for the layer too.", "The remaining notes are on the crystal's structure and ground state.", "Without a U, r²SCAN+rVV10 can turn an insulating sulfide or selenide with moments into a metal, as r²SCAN did GaV₄S₈ in our tests, though most such metals had no gap in HSE06 either.", "r²SCAN+rVV10 can give a metal moments that are too large, or that the real one lacks, and can choose the wrong order."], "caution": "The crystal's structure or ground state is in some doubt; see the notes after the results.", "structure": {"free_layer": {"layer_group_in_its_standard_setting": "p-4m2", "cell": {"a": 5.252, "b": 5.252, "gamma": 90.0}, "columns": ["element", "x", "y", "height_Å", "moment_within_its_sphere_μB"], "atoms": [["Ni", 0.0, 0.0, 0.0, 0.07], ["Ni", 0.5, 0.5, 0.0, 0.07], ["Co", 0.0, 0.5, 0.0, -1.97], ["Co", 0.5, 0.0, 0.0, 2.0], ["Se", 0.25, 0.75, -1.418, 0.01], ["Se", 0.75, 0.25, -1.418, 0.01], ["Se", 0.25, 0.25, 1.418, 0.01], ["Se", 0.75, 0.75, 1.418, 0.01]], "relaxed_in": "r²SCAN+rVV10"}, "bulk_crystal": {"cell": {"a": 3.699, "c": 5.36}, "sites": [["Ni", "1a", 0, 0, 0], ["Co", "1b", 0.5, 0.5, 0], ["Se", "2g", 0, 0.5, 0.2656]], "relaxed_in": "r²SCAN+rVV10", "starting_structure": "a calculated one from the Alexandria database"}}, "values": {"exfoliation_energy_meV_per_Å2": 28.5, "exfoliation_energy_meV_per_atom": 97, "layer_band_gap_eV": 0.0, "layer_states_at_fermi_level_per_eV_per_atom": 0.37, "layer_work_function_eV": 4.71, "layer_magnetic_order": "ferrimagnetic", "layer_net_moment_μB_per_formula_unit": 0.1, "layer_thickness_between_outermost_nuclei_Å": 2.84, "layer_strain_when_freed_percent": 0.4, "layer_spacing_in_the_crystal_Å": 5.36, "shortest_contact_between_layers_Å": 3.63}, "ground_state": {"method": "r²SCAN+rVV10", "program": "dft", "energy_above_hull_meV_per_atom": 88, "magnetic_order": "ferrimagnetic"}, "notes_on_the_results": {"notes": ["The cell given is the layer's magnetic one, with 2 times the area of its chemical cell.", "The remaining notes are on the crystal's structure and ground state.", "Another structure of this formula, one from the Materials Project in space group P-3m1, lies 18 meV per atom below the crystal."]}, "run_times": {"this_property": ["r²SCAN+rVV10 single point, 3 runs (16 atoms, spin-polarised): from 32 s (64 k-points, cell with vacuum) to 4.7 min (832 k-points) on 16 vCPUs (AMD EPYC), summing to 8.1 min.", "r²SCAN+rVV10 single point (8 atoms, 121 k-points, spin-polarised, cell with vacuum): 74 s on 4 vCPUs (AMD EPYC).", "r²SCAN+rVV10 relaxation in a fixed cell, 3 runs (16 atoms, 64 k-points, spin-polarised, cell with vacuum, 3 steps): 33 to 47 s each on 16 vCPUs (AMD EPYC), summing to 1.9 min.", "r²SCAN+rVV10 single point with band energies (8 atoms, 121 k-points, bands at 78 k-points, spin-polarised, cell with vacuum): 39 s on 16 vCPUs (AMD EPYC).", "Together these used 2.9 vCPU-hours."]}}